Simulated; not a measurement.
{"formula": "KPuVBr6", "space_group": "P-31c", "property": "band gap", "method": {"name": "HSE06, without phonons or spin–orbit coupling", "program": "dft", "known_error": "We have no test on such magnets, and in our tests on four magnetic dioxides of actinides HSE06 missed the measured gap by 0.3 eV on average."}, "notes": ["Excitations within a partly filled d shell can absorb light far below this gap.", "Spin–orbit coupling, which is left out, splits a partly filled f shell, and may change this gap markedly.", "The remaining notes are on the crystal's structure and ground state.", "A partly filled 5f shell has several states in r²SCAN, and a calculation can end in one that is up to 0.1 eV per atom above the lowest, with another gap and another ranking of the magnetic orders.", "r²SCAN puts the filled 5f levels of plutonium too high and the empty ones too low, so the real gap may be much wider than r²SCAN's, as it was by 1.5 to 2 eV in our tests of three dioxides.", "r²SCAN+U+rVV10 can choose the wrong magnetic order, or give one to a crystal that really has none."], "caution": "The crystal's structure or ground state is in some doubt; see the notes after the results.", "structure": {"cell": {"a": 7.132, "c": 13.805}, "sites": [["K", "2b", 0, 0, 0], ["Pu", "2c", "1/3", "2/3", 0.25], ["V", "2d", "2/3", "1/3", 0.25], ["Br", "12i", 0.0234, 0.3761, 0.636]], "relaxed_in": "r²SCAN+U+rVV10 (U = 1 eV on V)", "starting_structure": "a calculated one from the Alexandria database"}, "values": {"band_gap_eV": 2.71, "gap_type": "direct", "valence_top_at": "L", "conduction_bottom_at": "L", "least_direct_gap_eV": 2.71, "band_gap_with_spin_orbit_eV": null, "sizes_of_the_largest_moments_within_atomic_spheres_μB": {"Pu": 4.81, "V": 2.6}}, "ground_state": {"method": "r²SCAN+U+rVV10", "program": "dft", "energy_above_hull_meV_per_atom": 50, "band_gap_eV": 1.1, "band_gap_with_spin_orbit_eV": 0.95, "magnetic_order": "ferromagnetic", "kind_of_order_is_decided_in_this_method": false}, "notes_on_the_results": {"notes": ["Both edges belong to the majority spin.", "The conduction bands are as low at M, to within 0.01 eV.", "HSE06 with spin–orbit coupling isn't set up here for magnets. The change that the coupling makes in r²SCAN+U+rVV10 would leave a gap of 2.57 eV, but what it does to this partly filled shell there needn't hold in HSE06.", "The remaining notes are on the crystal's structure and ground state.", "The ground state's moments on plutonium are the spins alone, without the orbital moments that spin–orbit coupling brings. The real moments on plutonium, and their order, may be quite different, or they may vanish.", "The magnetic order is undecided, since the lowest states are too close to rank with confidence.", "A distortion to a lower symmetry shifts atoms by up to 0.02 Å, which is averaged out in the structure that is given."]}, "run_times": {"this_property": ["HSE06 single point with band energies, 2 runs (18 atoms, 18 k-points, bands at 4 k-points, spin-polarised): 4.4 to 8.0 min each on 32 vCPUs (Intel Xeon).", "PBEsol+U single point, 3 runs (18 atoms, 4 k-points, spin-polarised): 20 s to 2.0 min each on 4 vCPUs (Intel Xeon), summing to 3.0 min.", "PBEsol+U search for the lowest filling of the orbitals (18 atoms, 4 k-points, spin-polarised, light settings): 4.9 min on 4 vCPUs (Intel Xeon).", "Together these used 7.1 vCPU-hours."]}}